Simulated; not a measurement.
{"formula": "Mg3ZnO4", "space_group": "P-43m", "property": "infrared spectrum", "method": {"name": "r²SCAN, from the harmonic vibrations at Γ and the Born charges", "program": "dft", "known_error": "In our tests of r²SCAN on 200 measured infrared and Raman lines of 41 crystals, half of the frequencies were within 1.6% and nine in ten within 7%, soft ones worst, but no intensity was compared with a measurement."}, "notes": ["By symmetry, the optical modes are A1 + E, seen in Raman spectra alone; 4T2, seen in both Raman and infrared spectra; and 2T1, seen in neither.", "Only a few kinds of bond are examined in naming a mode's motion, so it may also stretch others.", "The lines are at their harmonic, transverse frequencies. Stability away from Γ wasn't calculated. Intensities are areas, averaged over directions and for a mole of the formula as it's written. A relative one has the largest as 100, and is null where symmetry forbids the line. Only the main shares of the kinetic energy are given.", "The remaining notes are on the crystal's structure and ground state.", "The gap in r²SCAN is typically 20 to 30% too narrow, by our tests."], "caution": "Some of these results are doubtful; see the notes after them.", "values": {"infrared_active_lines": 4, "strongest_line_cm-1": 527, "its_intensity_km_per_mol": 1839, "total_intensity_km_per_mol": 4013, "highest_polar_longitudinal_frequency_cm-1": 690, "lines": [{"frequency_cm-1": 186, "symmetry": "T2", "relative_intensity": 1, "raman_active": true, "kinetic_energy": "Zn 53%, Mg 28%, O 18%"}, {"frequency_cm-1": 251, "symmetry": "T1", "relative_intensity": null, "raman_active": false, "kinetic_energy": "Mg 69%, O 31%"}, {"frequency_cm-1": 407, "symmetry": "T2", "relative_intensity": 37, "raman_active": true, "kinetic_energy": "O 53%, Mg 33%", "motion": "stretches Zn–O"}, {"frequency_cm-1": 480, "symmetry": "T2", "relative_intensity": 80, "raman_active": true, "kinetic_energy": "Mg 66%, O 34%", "motion": "stretches Mg–O"}, {"frequency_cm-1": 527, "symmetry": "T1", "relative_intensity": null, "raman_active": false, "kinetic_energy": "O 69%, Mg 31%", "motion": "stretches Mg–O"}, {"frequency_cm-1": 527, "symmetry": "T2", "relative_intensity": 100, "raman_active": true, "kinetic_energy": "O 64%, Mg 36%", "motion": "stretches Mg–O"}, {"frequency_cm-1": 538, "symmetry": "E", "relative_intensity": null, "raman_active": true, "kinetic_energy": "O 100%", "motion": "stretches Mg–O"}, {"frequency_cm-1": 547, "symmetry": "A1", "relative_intensity": null, "raman_active": true, "kinetic_energy": "O 100%", "motion": "stretches Zn–O"}]}, "structure": {"cell": {"a": 4.557}, "sites": [["Mg", "3c", 0, 0.5, 0.5], ["Zn", "1a", 0, 0, 0], ["O", "4e", 0.2518, 0.2518, 0.2518]], "relaxed_in": "r²SCAN", "starting_structure": "a calculated one from the Alexandria database"}, "ground_state": {"method": "r²SCAN", "program": "dft", "energy_above_hull_meV_per_atom": 107, "magnetic_order": "none"}, "notes_on_the_results": {"notes": ["The second strongest line, at 480 cm⁻¹, is 80% as strong as the strongest, so a small error could make them change places.", "The Born charges, as means over directions and each element's atoms, are 1.86 for Mg, 1.92 for Zn and −1.87 for O. A flat surface's strongest phonon polariton, at which the permittivity is −1, lies at 650 cm⁻¹.", "The remaining notes are on the crystal's structure and ground state.", "Another structure of this formula, one from the Materials Project in space group Pm-3m, lies 85 meV per atom below the crystal."]}, "run_times": {"this_property": ["r²SCAN DFPT Γ-point phonons, permittivity and Born charges with their ground state (8 atoms, 5×5×5 k-mesh, further k-points of its own for the field's response): 24 s on 4 vCPUs (AMD EPYC)."]}}